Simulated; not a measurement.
{"property": "binding energies and charge levels of a defect pair", "host": "silicon", "formula": "Si", "space_group": "Fd-3m", "defect": "As on a site of Si next to Pt on a site of Si", "symbol": "As_Si–Pt_Si", "method": "The defects' values and the gaps are calculated by DFT, and not measured. The main ones are the hybrid HSE06's, with r²SCAN's beside them where those were obtained. The program is the DFT code, a plane-wave PAW code, at 420 eV, with one mean-value k-point in each supercell. In every functional the cell is held at r²SCAN's lattice, and the host's sites and the distances between them are r²SCAN's. At each charge r²SCAN relaxed many starts in the small cell (sites, bonds made or broken, spins and random moves), and the best of those in the main cell. HSE06 then relaxed the best few at the charges that might be stable, with further starts where a carrier might settle on one atom. In the main cell the lowest states' energies add r²SCAN's change from that k-point to a 2×2×2 mesh. Charged cells have Kumagai and Oba's correction (Phys. Rev. B 89, 195205), by our own code, with the static permittivity. Band edges are the perfect crystal's in the same functional, a hybrid's from a coarse mesh plus r²SCAN's change to a fine one, and they aren't shifted to the measured gap. As a check of the size, r²SCAN's lowest structures were relaxed again in the large cell. There is no spin–orbit coupling, dispersion term or vibrational energy. Each run's spin is collinear and fixed. Open shells with no net spin were tried only on dangling bonds in a covalent crystal, or where some moments had turned over by themselves. Holes on separate anions were mostly tried only with parallel spins, so their net spin is undecided.", "known_error": "Against 60 measured levels of pairs, most of them in Si and none a deep one in an oxide, this method's HSE06 missed by 0.09 eV on average and by at most 0.42, so close levels or spins may be in the wrong order, and 14 of the 60 came out metastable or at or beyond a band's edge. Against 18 measured binding energies HSE06 missed by 0.21 eV on average and by at most 0.74, nearly always binding too strongly. Other functionals' values weren't checked against measurements. Levels in wide-gap oxides and nitrides are probably less sure, since they move with the share of exact exchange. The large cell moved about 95% of r²SCAN's levels and bindings by 0.09 eV or less, though it tends to move a layered host's further. Searching 61 defects again, with three times the random moves, found a lower state in HSE06 for 5 of them, by 0.2 to 0.5 eV, and at 7 of 183 stable charges.", "definitions": "The two parts are nearest neighbours of their kinds of site, and an interstitial lies beside its partner or on an atom beside it. A binding energy is the separate parts' energy less the pair's, so it's positive where they attract. At a fixed charge the parts share it in the cheapest way that their counted states allow, which may leave a hole (h⁺) or an electron (e⁻) to the crystal. At a given Fermi level each has its own stable charge, and electrons come and go at that level. A neutral defect is the lowest of its neutral state and its charged ones with their carriers given to the crystal, at the band's edge or self-trapped. Each charge has the lowest sites, shape and spin that were found for it, so a level may join states on unlike sites. Levels are thermodynamic. Stable charges, structures and unlabelled values are HSE06's. A level at or just beyond an edge is of a localised state, and may lie inside the real gap, above all where HSE06's is too narrow. Another functional's values are for the same charges, from its own valence band, and may lie outside its own gap. They're left out where no such state was obtained in it, or its lowest isn't counted. A state isn't counted if a carrier has over 30% of its weight spread on the far half of the atoms, so shallow, hydrogen-like levels are missing, and such a donor or acceptor shows as charged across the gap. Nor is one in which the host breaks down at an extreme charge, by joining its anions with more holes than the parts bring or by further atoms leaving their sites, though most that have a milder charge's shape do count, as do most pairs with v_O at +2. Such states weren't searched in full. A state's energy is its cell's less the perfect cell's, with its electrons exchanged at the valence band's top and no reservoir for its atoms. Its nearest atoms are in Å from its middle. An atom's moment is the spin in its share of the cell, which can be a neighbour's dangling bond's. A small v is a vacancy.", "notes_with_values_in_HSE06_unless_they_name_another_method": ["Some of these results are doubtful; see the notes after them."], "band_gap_eV": {"HSE06": 1.14, "r2SCAN": 0.77}, "binding_energies": {"at_fixed_charge": [{"reaction": "As_Si(+1) + Pt_Si(0) → As_Si–Pt_Si(+1)", "binding_eV": {"HSE06": 0.52, "r2SCAN": 0.46, "r2SCAN_in_the_large_cell": 0.42}}, {"reaction": "As_Si(+1) + Pt_Si(-1) → As_Si–Pt_Si(0)", "binding_eV": {"HSE06": 0.76, "r2SCAN": 0.69, "r2SCAN_in_the_large_cell": 0.71}}, {"reaction": "As_Si(+1) + Pt_Si(-1) + e⁻ → As_Si–Pt_Si(-1)", "binding_eV": {"HSE06": 0.9}}], "by_fermi_level_in_HSE06": [{"fermi_level": "the valence band's top", "reaction": "As_Si(+1) + Pt_Si(+2) + 2 e⁻ → As_Si–Pt_Si(+1)", "binding_eV": {"HSE06": 0.08}}, {"fermi_level": "mid-gap", "reaction": "As_Si(+1) + Pt_Si(0) → As_Si–Pt_Si(+1)", "binding_eV": {"HSE06": 0.52}}, {"fermi_level": "the conduction band's bottom", "reaction": "As_Si(+1) + Pt_Si(-1) + e⁻ → As_Si–Pt_Si(-1)", "binding_eV": {"HSE06": 0.9}}], "between_neutral_defects_in_HSE06": {"binding_eV": {"HSE06": 1.06}, "with_their_carriers_in_the_crystal": ["As_Si(+1)"]}, "further_apart_in_r2SCAN": {"charge": -1, "about": "Some pairings beyond nearest neighbours, on the nearest pair's kinds of site, each relaxed once at its spin, with no search. A negative energy means that it's bound more strongly.", "pairings": [{"sites_apart_Å": 3.85, "energy_above_the_nearest_pair_eV": {"r2SCAN": 0.27}}, {"sites_apart_Å": 4.52, "energy_above_the_nearest_pair_eV": {"r2SCAN": 0.41}}, {"sites_apart_Å": 5.45, "energy_above_the_nearest_pair_eV": {"r2SCAN": 0.49}}]}}, "stable_charges_in_HSE06": [1, 0, -1], "charge_transition_levels": [{"transition": "(+1/0)", "above_valence_band_eV": {"HSE06": 0.6, "r2SCAN": 0.39, "r2SCAN_in_the_large_cell": 0.38}, "below_conduction_band_in_HSE06_eV": 0.54}, {"transition": "(0/-1)", "above_valence_band_eV": {"HSE06": 1.0, "r2SCAN": 0.81, "r2SCAN_in_the_large_cell": 0.81}, "below_conduction_band_in_HSE06_eV": 0.14}], "parts_alone": {"As_Si": {"stable_charges_in_HSE06": [1], "charge_transition_levels": []}, "Pt_Si": {"stable_charges_in_HSE06": [2, 1, 0, -1], "charge_transition_levels": [{"transition": "(+2/+1)", "above_valence_band_eV": {"HSE06": 0.05, "r2SCAN": -0.06, "r2SCAN_in_the_large_cell": -0.04}, "below_conduction_band_in_HSE06_eV": 1.09}, {"transition": "(+1/0)", "above_valence_band_eV": {"HSE06": 0.38, "r2SCAN": 0.27, "r2SCAN_in_the_large_cell": 0.26}, "below_conduction_band_in_HSE06_eV": 0.76}, {"transition": "(0/-1)", "above_valence_band_eV": {"HSE06": 0.84, "r2SCAN": 0.63, "r2SCAN_in_the_large_cell": 0.67}, "below_conduction_band_in_HSE06_eV": 0.3}]}}, "states": [{"method": "HSE06, with r²SCAN's change to the finer mesh in its energy", "charge": 2, "stable_for_fermi_levels_eV": null, "net_spin_μB": 1, "structure": "One As lies on a 4-fold site of Si, with 3 Si at 2.40 Å and 1 Pt at 2.45 Å. One Pt lies on a 4-fold site of Si, with 3 Si at 2.36 Å and 1 As at 2.45 Å. Those two atoms are 2.45 Å apart. Its largest moments, in μB, are 0.23 on Pt and 0.19 on As.", "energy_eV": {"HSE06": -16109.893}, "of_which_Kumagai_Oba_correction_eV": 0.499}, {"method": "HSE06, with r²SCAN's change to the finer mesh in its energy", "charge": 1, "stable_for_fermi_levels_eV": [0.0, 0.6], "net_spin_μB": 0, "structure": "One As lies on a 4-fold site of Si, with 3 Si at 2.37 to 2.39 Å and 1 Pt at 2.44 Å. One Pt lies on a 4-fold site of Si, with 3 Si at 2.32 to 2.35 Å and 1 As at 2.44 Å. Those two atoms are 2.44 Å apart.", "energy_eV": {"HSE06": -16110.207}, "of_which_Kumagai_Oba_correction_eV": 0.161, "nearest_atoms": ["As 0.73 0.72 0.66", "Pt -0.73 -0.72 -0.66", "Si -2.20 -2.20 0.38", "Si -2.16 0.41 -2.13", "Si 0.41 -2.16 -2.13", "Si 2.05 2.05 -0.79", "Si 2.01 -0.77 2.01", "Si -0.77 2.01 2.01"], "next_state_found": {"method": "HSE06", "higher_by_eV": {"HSE06": 0.42}, "net_spin_μB": 2, "structure": "One As lies on a 4-fold site of Si, with 3 Si at 2.40 Å and 1 Pt at 2.44 Å. One Pt lies on a 4-fold site of Si, with 3 Si at 2.34 to 2.36 Å and 1 As at 2.44 Å. Those two atoms are 2.44 Å apart. Its largest moments, in μB, are 0.46 on Pt, 0.25 on Si, 0.19 on As, 0.11 on Si and 0.10 on Si."}}, {"method": "HSE06, with r²SCAN's change to the finer mesh in its energy", "charge": 0, "stable_for_fermi_levels_eV": [0.6, 1.0], "net_spin_μB": 1, "structure": "One Pt lies on a 4-fold site of Si, with 3 Si at 2.31 to 2.33 Å and 1 As at 2.44 Å. One As lies on a 4-fold site of Si, with 3 Si at 2.37 to 2.38 Å and 1 Pt at 2.44 Å. Those two atoms are 2.44 Å apart. Its largest moments, in μB, are 0.24 on Pt, 0.15 on Si and 0.15 on Si.", "energy_eV": {"HSE06": -16109.607}, "of_which_Kumagai_Oba_correction_eV": 0, "nearest_atoms": ["Pt 0.70 0.71 -0.70", "As -0.70 -0.71 0.70", "Si 2.12 -0.43 -2.12", "Si 2.20 2.05 0.48", "Si -0.48 2.05 -2.20", "Si -2.03 0.72 2.04", "Si 0.75 -2.05 2.03", "Si -2.03 -2.05 -0.75"]}, {"method": "HSE06, with r²SCAN's change to the finer mesh in its energy", "charge": -1, "stable_for_fermi_levels_eV": [1.0, 1.14], "net_spin_μB": 2, "structure": "One Pt lies on a 4-fold site of Si, with 3 Si at 2.31 Å and 1 As at 2.42 Å. One As lies on a 4-fold site of Si, with 3 Si at 2.37 Å and 1 Pt at 2.42 Å. Those two atoms are 2.42 Å apart. Its largest moments, in μB, are 0.49 on Pt, 0.20 on Si, 0.20 on Si and 0.20 on Si.", "energy_eV": {"HSE06": -16108.602}, "of_which_Kumagai_Oba_correction_eV": 0.034, "nearest_atoms": ["Pt 0.70 0.70 -0.70", "As -0.70 -0.70 0.70", "Si 2.09 -0.52 -2.09", "Si 2.09 2.09 0.52", "Si -0.52 2.09 -2.09", "Si -2.05 0.72 2.04", "Si -2.04 -2.04 -0.72", "Si 0.72 -2.04 2.04"], "next_state_found": {"method": "HSE06, with r²SCAN's change to the finer mesh in its energy", "higher_by_eV": {"HSE06": 0.0}, "net_spin_μB": 0, "structure": "One Pt lies on a 4-fold site of Si, with 3 Si at 2.29 to 2.32 Å and 1 As at 2.43 Å. One As lies on a 4-fold site of Si, with 3 Si at 2.37 to 2.38 Å and 1 Pt at 2.43 Å. Those two atoms are 2.43 Å apart."}}, {"method": "HSE06, with r²SCAN's change to the finer mesh in its energy", "charge": -2, "stable_for_fermi_levels_eV": null, "net_spin_μB": 1, "structure": "One Pt lies on a 4-fold site of Si, with 3 Si at 2.29 to 2.30 Å and 1 As at 2.41 Å. One As lies on a 4-fold site of Si, with 3 Si at 2.37 Å and 1 Pt at 2.41 Å. Those two atoms are 2.41 Å apart. Its largest moments, in μB, are 0.24 on Pt, 0.13 on Si and 0.12 on Si.", "energy_eV": {"HSE06": -16107.118}, "of_which_Kumagai_Oba_correction_eV": 0.257}], "search": {"charges_tried": [-3, -2, -1, 0, 1, 2, 3, 4, 5], "r2SCAN_relaxations_in_the_small_cell": 412, "r2SCAN_relaxations_in_the_main_cell": 14, "HSE06_relaxations": 8}, "host_crystal": {"lattice": "relaxed in r²SCAN", "primitive_cell_Å": ["0.0000 2.7221 -2.7221", "-2.7221 -2.7221 0.0000", "0.0000 2.7221 2.7221"], "atoms_Å": ["Si -2.0415 0.6805 -2.0416", "Si -0.6805 2.0416 2.0416"], "static_permittivity_in_r2SCAN_xx_yy_zz": [11.7, 11.7, 11.7], "supercells": {"small": {"atoms": 64, "nearest_image_Å": 10.9}, "main": {"atoms": 216, "nearest_image_Å": 16.3, "matrix": [[-3, -6, -3], [-3, 0, 3], [-3, 0, -3]], "k_point": [0.23, -0.23, -0.25]}, "large": {"atoms": 512, "nearest_image_Å": 21.8}}}, "notes_on_the_results": {"notes_with_values_in_HSE06_unless_they_name_another_method": ["As_Si–Pt_Si(-1) has another spin within 0.1 eV, so its spin is undecided.", "Pt_Si(0) has another spin within 0.1 eV, so its spin is undecided.", "Pt_Si(-1) has another spin within 0.1 eV, so its spin is undecided."]}, "run_times": ["search of many r²SCAN relaxations, four at a time, in the small cell, 13 runs (64 atoms): 244 to 1,695 s each on 16 vCPUs (AMD EPYC, Intel Xeon).", "r²SCAN relaxation, in the main cell, 18 runs: 70 to 331 s each on 8 vCPUs (AMD EPYC, Intel Xeon).", "HSE06 band edges, in the primitive cell (2 atoms): 7 s on 32 vCPUs (AMD EPYC).", "r²SCAN band edges, in the primitive cell, 2 runs (2 atoms): 6 to 14 s each on 32 vCPUs (AMD EPYC).", "HSE06 relaxation, in the main cell, 9 runs: 7 to 18 s each on one H100.", "r²SCAN single point, in the main cell on 2×2×2 k-points, 17 runs: 87 to 389 s each on 16 vCPUs (AMD EPYC, Intel Xeon).", "r²SCAN single point, in the main cell, 7 runs: 60 to 215 s each on 8 vCPUs (AMD EPYC).", "r²SCAN relaxation, in the large cell: 113 s on 32 vCPUs (AMD EPYC).", "r²SCAN relaxation, in the large cell, 3 runs: 11 to 16 s each on one H100."]}